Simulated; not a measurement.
{"formula": "Rb3VO(CO3)(O2)2", "space_group": "Cm", "property": "lattice thermal conductivity", "of": {"temperature_K": 600}, "method": {"name": "the phonons' Boltzmann equation with three-phonon, four-phonon and isotope scattering, and wave-like tunnelling between branches, on forces from r²SCAN", "program": "The DFT code, phono3py 4.13 and FourPhonon 1.3, with our own scripts for the force constants", "known_error": "In our tests near 300 K, some in PBEsol, crystals that were too anharmonic for this method or had imaginary modes came out at 0.3 to 4 times the measured value."}, "notes": ["The crystal is taken as perfectly ordered, and any mixing of its elements on one kind of site, as in a solid solution, would usually lower the conductivity, and greatly if their masses differ widely.", "An element's sites are numbered in the order in which the structure lists them.", "Wavevectors q are in the reciprocal axes of the conventional cell. After ≡ comes the shortest equivalent one.", "The remaining notes are on the crystal's structure and ground state.", "In a chromate or an alkali metal's vanadate, the gap in r²SCAN can be too wide, as four were by 15 to 23% in our tests."], "caution": "Some of these results are doubtful; see the notes after them.", "values": {"conductivity_W_per_m_K": null}, "structure": {"cell": {"a": 9.122, "b": 9.632, "c": 5.845, "beta": 122.93}, "sites": [["Rb", "2a", 0, 0, 0], ["Rb", "4b", 0.0328, 0.282, 0.5473], ["V", "2a", 0.4025, 0, 0.9114], ["C", "2a", 0.7346, 0, 0.252], ["O", "2a", 0.2982, 0, 0.581], ["O", "2a", 0.6387, 0, 0.3513], ["O", "2a", 0.6465, 0, 0.9827], ["O", "2a", 0.8986, 0, 0.3937], ["O", "4b", 0.2925, 0.1334, -0.0013], ["O", "4b", 0.4251, 0.199, 0.9722]], "relaxed_in": "r²SCAN", "starting_structure": "a calculated one from the Open Quantum Materials Database"}, "ground_state": {"method": "r²SCAN", "program": "dft", "energy_above_hull_meV_per_atom": 51, "magnetic_order": "none"}, "notes_on_the_results": {"notes": ["The conductivity isn't settled, since the calculation gives its phonons a mean width of 17.4% of their frequencies, counting none as over 100%, which is too wide for the method, whose limit is 8%. That width may be the method's error, since the crystal has stiff bonds, with phonons up to 1617 cm⁻¹, and where such bonds swing, as in a molecular ion, this method can overstate four-phonon scattering. Without four-phonon scattering, whose calculated rates are unsure once they are so high, the mean width would be 6.9%. The fitted force constants give no imaginary phonon.", "The solution itself came to 0.66 W/(m K), as a mean over directions. That and the figures below may be far off, and count as no values. In our tests, crystals that were too anharmonic mostly came out at 0.4 to 0.9 times their measured conductivities, but CuI at 4 times. The force constants were fitted to the forces in 142 randomly displaced supercells, with Born charges found by perturbation theory with r²SCAN.", "By direction, the solution came to 0.66 W/(m K) along a, 0.56 along b and 0.73 along c.", "The heat capacity is 2.22 MJ/(m³ K). In displacements as large as classical thermal motion's, the cubic forces are 23% of the harmonic ones. The strongest bonds set that figure, which says little of a loosely held atom. Over all the modes, most of which carry little heat, the phonons' widths are on average 17.4% of their frequencies, and would be 6.9% without four-phonon scattering. Four-phonon collisions make 30% of the scattering of those that carry the heat.", "Half of the heat is carried by phonons below 33 cm⁻¹, and nine tenths below 78, in a spectrum that reaches 1617 and whose widest gap runs from 1062 to 1348. Half is carried by free paths of over 5.1 nm, in modes that hold 0.43% of the heat capacity. Half is carried by phonons that are faster than 1.9 km/s, and half by those that live longer than 2.7 ps. These medians follow whichever modes still carry the heat, so more scattering can raise them.", "By frequency, 24% of the heat is carried below 20 cm⁻¹, and from there, in steps of 10 cm⁻¹, the shares are 22, 22, 11, 6, 3, 3, 2 and 2%, with 5% above 100. By branch, counted from the lowest at each wavevector, the first 6 carry 26, 30, 27, 2, 2 and 1%, and the other 33 together 11%.", "These are the 8 modes with the largest shares of the heat on this mesh of 630 wavevectors, each with its number of equivalent wavevectors, its frequency, speed and lifetime, and their joint share: branch 2 at q = (0, 1/5, 0), ×2, 16 cm⁻¹, 2.2 km/s, 15 ps, 3.5%; branch 3 at q = (1/7, 0, −1/9), ×2, 23 cm⁻¹, 3.4 km/s, 6.5 ps, 3.2%; branch 3 at q = (0, 1/5, 1/9), ×4, 40 cm⁻¹, 3.7 km/s, 3.0 ps, 3.2%; branch 3 at q = (1/7, 1/5, −1/9), ×4, 35 cm⁻¹, 3.5 km/s, 3.1 ps, 3.1%; branch 3 at q = (1/7, 1/5, 0), ×4, 33 cm⁻¹, 3.5 km/s, 3.0 ps, 2.9%; branch 1 at q = (1/7, 0, −1/9), ×2, 12 cm⁻¹, 1.9 km/s, 17 ps, 2.7%; branch 3 at q = (1/7, 0, 0), ×2, 22 cm⁻¹, 3.5 km/s, 5.2 ps, 2.5%; branch 1 at q = (0, 1/5, 0), ×2, 11 cm⁻¹, 1.6 km/s, 20 ps, 2.5%. The modes nearest Γ also stand for the longer waves that the mesh misses, so their shares, and those of the lowest frequencies, depend on the mesh. The four-phonon rates are sampled at random, so the lifetime and share of a mode that is scattered mostly that way can be far off.", "It would be 22% higher without four-phonon scattering, the same with one isotope of each element, and the same by relaxation times. Tunnelling between modes gives 62% of it, or 0.41 W/(m K), which is left out of the shares of the heat above. Our own correction for the longest sound waves, which phono3py's mesh samples poorly, gives 7% of the conductivity. In grains of 100 nm, whose walls scatter every phonon, it is 0.63 W/(m K), or 95% as much. That includes 0.41 W/(m K) of tunnelling, which was calculated again with the walls' scattering added to the modes' widths. Of the heat in those grains, tunnelling aside, half is carried below 34 cm⁻¹ and nine tenths below 81, and the lowest three branches carry 82%. With tunnelling, the conductivity within such a grain is 0.64 W/(m K) along a, 0.54 along b and 0.71 along c. Tunnelling isn't calculated again for the mean values without four-phonon scattering and with one isotope of each element, but is held at 0.41 W/(m K).", "By the fitted force constants, the lowest optical mode at Γ is 58 cm⁻¹, with 71% of its kinetic energy on Rb (70% on Rb2) and 25% on O; and the lowest mode of the waves that double the cell, at the zone-boundary point q = (1, 0, 0) ≡ (0, 1, 0), is 35 cm⁻¹, moving the atoms mostly along a, with 60% of its kinetic energy on Rb (37% on Rb2 and 23% on Rb1), 27% on O and 12% on V. Under 40 cm⁻¹ the fit can be off by tens of cm⁻¹, and can hide a weak instability. A mode can be low because its atoms are heavy, so these shares needn't show which atom is held most loosely.", "At 600 K its phonons are strongly damped. Heat then also shifts their frequencies, which is left out, and can change the value by a third or more. The widths and the four-phonon share may be too high, and the conductivity too low, since the crystal has stiff bonds, with phonons up to 1617 cm⁻¹, and where such bonds swing, as in a molecular ion, this method can overstate four-phonon scattering.", "A separate calculation of its harmonic spectrum, by frozen waves, found no imaginary mode at its own wavevectors."]}, "run_times": {"this_property": ["Drawing of randomly displaced supercells: 2 s on 4 vCPUs (AMD EPYC).", "r²SCAN single point, 60 runs: from 13 s (39 atoms, 4 k-points) to 24 s (39 atoms, 2×2×2 k-mesh) on 4 vCPUs (AMD EPYC), summing to 18 min.", "r²SCAN single point, 86 runs: from 6 s (65 atoms, 6 k-points) to 21 s (65 atoms, 12 k-points) on 16 vCPUs (AMD EPYC), summing to 15 min.", "r²SCAN DFPT permittivity and Born charges with their ground state (13 atoms, 75 k-points, further k-points of its own for the field's response): 18 s on 16 vCPUs (AMD EPYC).", "phono3py and FourPhonon, phonon Boltzmann transport with three-phonon scattering and randomly sampled four-phonon processes, after a fit of force constants to given forces (13 atoms, 630 three-phonon q-points): 7.0 min on 16 vCPUs (AMD EPYC).", "Together these used 7.2 vCPU-hours."]}}